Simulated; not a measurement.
{"formula": "Au2InBi", "space_group": "Pmmn", "property": "electric field gradients and quadrupole couplings", "method": {"name": "r²SCAN", "program": "dft", "known_error": "These runs use's own PAW data, which differ from the ground state's."}, "notes": ["Spin–orbit coupling is left out, which can move the gradients at and beside Au, In and Bi. In our tests it moved some heavy elements' by next to nothing, and Bi's in Bi₂Se₃ by over half."], "caution": "Some of these results are doubtful; see the notes after them.", "structure": {"origin_choice": 2, "cell": {"a": 4.412, "b": 5.556, "c": 7.846}, "sites": [["Au", "4e", 0.25, 0.5024, 0.2331], ["In", "2a", 0.25, 0.25, 0.9188], ["Bi", "2b", 0.25, 0.75, 0.5808]], "relaxed_in": "r²SCAN", "starting_structure": "a guess, made by putting other elements into another crystal's structure, and relaxing or resizing it with learned potentials"}, "values": {"sites": {"Au": {"Vzz_1e21_V_per_m2": -16.8, "asymmetry": 0.03, "isotope": "197Au", "quadrupole_coupling_size_MHz": 223, "highest_NQR_line_MHz": 111}, "In": {"Vzz_1e21_V_per_m2": 5.3, "asymmetry": 0.55, "isotope": "115In", "quadrupole_coupling_size_MHz": 99.0, "highest_NQR_line_MHz": 16.1}, "Bi": {"Vzz_1e21_V_per_m2": -13.3, "asymmetry": 0.29, "Vzz_axis": "along b", "isotope": "209Bi", "quadrupole_coupling_size_MHz": 136, "highest_NQR_line_MHz": 22.5}}}, "ground_state": {"method": "r²SCAN", "program": "dft", "energy_above_hull_meV_per_atom": 0, "magnetic_order": "none"}, "notes_on_the_results": {"notes": ["The gradients are for atoms at rest. Vzz is the tensor's principal value of largest size. A coupling is the size of eQVzz/h, for the isotope's tabulated quadrupole moment Q (Stone, IAEA, INDC(NDS)-0833, 2021, and for Bi arXiv:2503.19488).", "By Löwdin's projections in the DFT code, Bi's p orbital along the axis of Vzz holds 1.10 electrons, and the two across it 1.08 each on average. These counts move charge from anions to cations, so they compare only between sites with like neighbours, and to about 0.03 electron. In our tests an imbalance of under 0.2 electron followed the gradient poorly.", "The gradient at Au is less sure than the known error says. Those of linear gold(I) were 11 to 38% too small, and those of square-planar gold(III) up to 1.9 mm/s off, most of all where the measured one is near zero.", "At Au and In, a coarser mesh of k-points may change the gradient by up to a quarter, or by 0.04 × 10²¹ V/m² where it is small.", "The remaining notes are on the crystal's structure and ground state.", "Learned potentials relaxed some other structures of this formula and put them higher, and DFT didn't calculate them, so one may still be lower."]}, "run_times": {"this_property": ["r²SCAN single point with electric field gradients (8 atoms, 2,112 k-points): 1.8 min on 4 vCPUs (Intel Xeon).", "r²SCAN single point with electric field gradients on a coarser k-mesh as a check (8 atoms, 960 k-points): 63 s on 4 vCPUs (Intel Xeon).", "r²SCAN single point (8 atoms, 450 k-points): 33 s on 4 vCPUs (AMD EPYC).", "Together these used 14 vCPU-minutes."]}}